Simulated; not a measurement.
{"material": "Sc on Ga₂AsSb(001)", "family": "semiconductors under one contact", "design": {"semiconductor": "Ga2AsSb", "face": "(001)", "contact": "Sc"}, "name": "Sc on Ga₂AsSb(001)", "semiconductor": "Ga2AsSb", "semiconductor_face": "(001)", "contact": "Sc", "contact_structure": "hcp", "contact_space_group": "P6_3/mmc", "spin": "none, so any magnetic order is left out", "terminating_element": null, "segregated_element": null, "method": "Periodic cells of alternating semiconductor and contact, each with two interfaces and its own orientation of the contact, which takes the strain. The learned potential PET-MAD chose each cell's endings and arrangement. Our DFT code then relaxed all but the semiconductor's middle in r²SCAN (PAW, 480 eV). A barrier joins r²SCAN's Fermi level to the bulk's HSE06 band edges through the electrostatic potential in that middle, with spin–orbit coupling in the valence edge. It and the interface energy are means of the cell's two interfaces. The interface energy is against the bulk semiconductor and the strained contact, whose strain energy is the learned potential's, at the chemical potentials given, which are in the middle of any range that is left free, and against the pure element for any added atoms. That with no reservoir has each cell at the potentials that favour it least, of those that the two crystals allow with the difference between the two mixed elements held as given. A relaxation has settled once its forces are under 0.12 eV/Å and the next step promises under 0.03 eV, or once they are under 0.35 eV/Å and two steps have gained under 0.03 eV.", "check_against_measurements": {"summary": "The calculated electron barriers were compared with 84 published values, for cleanly laid metals and a few silicides on 16 semiconductors, and their difference between two semiconductors under one contact was 0.42 eV off (root mean square), or 0.38 eV without two partly finished cases. Diamond, SiC, GaN and ZnO were then set aside, as their barriers had been 0.6 to 1.2 eV off in separate checks of changing the contact, and on the other eleven it was 0.30 eV off, against 0.58 eV for predicting none, with barriers that were 0.16 eV too low on average, and nearly 0.4 eV on ZnS, ZnTe and CdTe. The difference between two contacts on one III–V crystal was worse than predicting none, and so was that between two nitrides or other such compounds on Si or Ge. On Ge, counting a later comparison, six of the seven contacts that were calculated under 0.35 eV measure 0.49 to 0.60. The ordered alloys, InAs, GaSb, AlSb, AlP, BP, BAs, BeTe, CdSe, the polar faces of CdS, compound contacts on any of these but Si and Ge, hole barriers, interface energies and the effect of changing the face are unchecked.", "properties": {"electron barrier": {"bar": "missed, with an error in a change of 0.42 eV, against a bar of 0.40 and 1.50 for predicting no change, once two partly finished cases are counted", "least_change_taken_as_resolved": "0.45 eV"}}, "failed": {"a barrier's change between two contacts on one III–V crystal": "an error in a change of 0.22 eV, against a bar of 0.40 and 0.17 for predicting no change", "a barrier's change between two nitrides or other such compounds on Si or Ge": "an error in a change of 0.36 eV, against a bar of 0.40 and 0.26 for predicting no change"}}, "notes": ["arsenic's chemical potential is against its layers as r²SCAN relaxed them, which lie much further apart than in grey arsenic", "every interface is clean and at 0 K; the search lets the outer 3 to 4 Å of each crystal mix, which for a reactive metal can take up most or all of the contact, as that may be only 11 Å thick", "the search is short and can miss the lowest arrangement, and the barriers have no image lowering or band bending", "the k-mesh is shifted to leave out the zone's centre, so states at a band's very edge aren't sampled; a negative barrier means that the Fermi level lies in the band, and its size is rough", "VASP supplied the band edges' small steps from the k-mesh to the true extrema, and the spin–orbit shift", "the two mixed elements' chemical potentials differ as the energies of formation of GaAs and GaSb do, or as nearly as the contact allows", "Ga₂AsSb is an ordered crystal, which stands for the alloy with equal parts", "a parent compound's calculated gap is 0.2 to 0.4 eV too narrow, so this crystal's is probably narrower than the real alloy's"], "caution": "Some of these results are doubtful; see the notes after them.", "electron_barrier_eV": -0.17, "hole_barrier_eV": 0.58, "hse06_band_gap_eV": 0.41, "interface_energy_J_per_m2": -3.53, "interface_energy_with_no_reservoir_J_per_m2": -3.38, "values_are": "means over the cells", "cells_without_a_result": 0, "barrier_standard_error_eV": 0.27, "barrier_standard_error_is": "from the difference between a cell's two interfaces", "chemical_potentials_against_the_elements_eV": {"Ga": -0.2, "As": -0.63, "Sb": -0.2, "Sc": 0.0}, "cells": [{"contact_face": "(0001)", "contact_strains_percent": [6.5, 2.4], "area_angstrom2": 52.3, "formula": "As15Ga23Sb13Sc32", "electron_barrier_eV": -0.17, "hole_barrier_eV": 0.58, "interface_energy_J_per_m2": -3.53, "rough_electron_barriers_at_the_semiconductors_upper_and_lower_faces_from_the_field_in_its_middle_eV": [-0.43, 0.1], "depth_of_the_deepest_atom_whose_bonding_differs_from_the_bulks_angstrom": 4.5, "k_mesh": [6, 4, 1], "largest_force_eV_per_angstrom": 0.083, "relaxation_settled": true, "thickest_mixed_layer_angstrom": 8.3, "contact_atoms": 32, "contact_atoms_over_3.6_angstrom_from_the_semiconductors": 4, "structure_from_the_learned_potential": {"lattice_angstrom": [[4.176, 4.176, 0.0], [-8.351, 4.176, 0.0], [-3.94, -1.216, 39.43]], "species": ["As", "Sc", "Sc", "Sc", "Sc", "Ga", "As", "Sb", "Sc", "Sc", "Sc", "Sc", "Sc", "As", "Sc", "Sb", "Sb", "Ga", "Ga", "Sc", "Ga", "Ga", "As", "As", "As", "Ga", "Ga", "Ga", "Sb", "Sb", "Sb", "Ga", "Ga", "Ga", "As", "As", "As", "Ga", "Ga", "Ga", "Sb", "Sb", "Sb", "Ga", "Ga", "Ga", "As", "As", "As", "Ga", "Ga", "Ga", "Sb", "Sb", "Sb", "Ga", "Ga", "Ga", "Sc", "Sc", "Sc", "Sc", "Sc", "Sc", "Sb", "As", "As", "Sc", "Sc", "Sc", "Sc", "Sc", "As", "Sc", "Sc", "Sc", "Sc", "Sc", "Sc", "Sc", "Sc", "Sc", "Sc"], "cartesian_positions_angstrom": [[-5.672, 6.707, -17.344], [0.467, 5.702, -16.79], [-2.454, 4.41, -16.711], [-0.051, 2.093, -16.756], [-5.961, 3.974, -16.739], [-8.03, 4.341, -14.642], [-4.077, 3.983, -14.569], [-0.0, 4.059, -14.488], [-5.807, 6.372, -14.435], [-2.027, 6.299, -14.123], [-2.023, 1.986, -14.02], [-4.123, 4.126, -11.801], [-4.037, 8.166, -11.74], [-2.028, 6.214, -11.557], [-0.051, 4.218, -11.564], [-6.256, 6.176, -11.442], [-2.001, 2.037, -11.144], [-4.82, 5.332, -9.16], [-3.57, 3.04, -9.026], [-2.1, 6.243, -8.941], [-4.396, 8.039, -8.922], [0.183, 4.51, -8.802], [-6.442, 4.267, -7.374], [2.105, 4.173, -7.316], [-1.932, 4.103, -7.295], [-2.09, 6.286, -5.9], [-6.292, 6.3, -5.915], [-2.058, 2.037, -5.898], [-4.176, 2.088, -4.326], [-4.176, 6.264, -4.326], [0.0, 2.088, -4.326], [-4.176, 4.176, -2.748], [0.0, 0.0, -2.748], [0.0, 4.176, -2.748], [-6.264, 4.176, -1.374], [2.088, 4.176, -1.374], [-2.088, 4.176, -1.374], [-2.088, 6.264, 0.0], [-6.264, 6.264, 0.0], [-2.088, 2.088, 0.0], [-4.176, 2.088, 1.579], [-4.176, 6.264, 1.579], [0.0, 2.088, 1.579], [-4.176, 4.176, 3.158], [0.0, 0.0, 3.158], [0.0, 4.176, 3.158], [-6.264, 4.176, 4.531], [2.088, 4.176, 4.531], [-2.088, 4.176, 4.531], [-2.086, 6.265, 5.892], [-6.292, 6.264, 5.874], [-2.074, 2.091, 5.874], [-4.207, 6.24, 7.547], [-4.15, 2.078, 7.567], [-0.012, 2.088, 7.569], [-0.007, -0.002, 9.35], [-4.18, 4.165, 9.394], [-0.02, 4.164, 9.392], [-2.101, 6.26, 9.692], [2.07, 2.086, 9.843], [-2.092, 2.094, 9.891], [-0.127, 0.038, 12.012], [-4.216, 4.216, 12.069], [0.115, 4.074, 12.076], [-2.077, 6.201, 12.555], [-6.183, 6.349, 12.568], [-2.151, 2.054, 12.66], [-3.994, 6.388, 14.763], [-4.45, 2.349, 14.769], [0.757, 1.365, 14.762], [1.942, 4.313, 14.788], [-1.593, 3.697, 14.828], [-5.438, 4.509, 15.862], [-2.692, 7.409, 17.595], [-3.37, 4.094, 17.512], [-0.994, 1.631, 17.453], [-5.954, 6.597, 17.464], [-0.097, 4.852, 17.475], [-4.047, 6.003, 20.076], [-4.869, 2.653, 20.072], [1.805, 4.332, 19.913], [-7.446, 5.221, 20.249], [-1.496, 3.449, 20.188]]}, "structure_relaxed_in_r2scan": {"lattice_angstrom": [[4.176, 4.176, 0.0], [-8.351, 4.176, 0.0], [-3.987, -1.219, 39.402]], "species": ["As", "Sc", "Sc", "Sc", "Sc", "Ga", "As", "Sb", "Sc", "Sc", "Sc", "Sc", "Sc", "As", "Sc", "Sb", "Sb", "Ga", "Ga", "Sc", "Ga", "Ga", "As", "As", "As", "Ga", "Ga", "Ga", "Sb", "Sb", "Sb", "Ga", "Ga", "Ga", "As", "As", "As", "Ga", "Ga", "Ga", "Sb", "Sb", "Sb", "Ga", "Ga", "Ga", "As", "As", "As", "Ga", "Ga", "Ga", "Sb", "Sb", "Sb", "Ga", "Ga", "Ga", "Sc", "Sc", "Sc", "Sc", "Sc", "Sc", "Sb", "As", "As", "Sc", "Sc", "Sc", "Sc", "Sc", "As", "Sc", "Sc", "Sc", "Sc", "Sc", "Sc", "Sc", "Sc", "Sc", "Sc"], "cartesian_positions_angstrom": [[-5.752, 6.819, -17.272], [0.41, 5.673, -16.785], [-2.407, 4.264, -16.718], [-0.087, 2.02, -16.744], [-5.929, 4.072, -16.734], [-8.022, 4.327, -14.616], [-4.072, 3.999, -14.556], [-0.03, 4.054, -14.467], [-5.808, 6.415, -14.421], [-2.066, 6.287, -14.182], [-2.042, 1.966, -14.034], [-4.144, 4.127, -11.803], [-4.05, 8.203, -11.742], [-2.034, 6.208, -11.6], [-0.029, 4.201, -11.55], [-6.243, 6.188, -11.403], [-2.025, 2.067, -11.164], [-4.824, 5.311, -9.104], [-3.553, 3.028, -9.015], [-2.094, 6.26, -8.972], [-4.404, 8.0, -8.932], [0.181, 4.523, -8.79], [-6.454, 4.246, -7.357], [2.106, 4.169, -7.307], [-1.942, 4.126, -7.298], [-2.089, 6.286, -5.899], [-6.288, 6.303, -5.911], [-2.06, 2.031, -5.901], [-4.176, 2.088, -4.326], [-4.176, 6.264, -4.326], [0.0, 2.088, -4.326], [-4.176, 4.176, -2.748], [0.0, 0.0, -2.748], [0.0, 4.176, -2.748], [-6.264, 4.176, -1.374], [2.088, 4.176, -1.374], [-2.088, 4.176, -1.374], [-2.088, 6.264, 0.0], [-6.264, 6.264, 0.0], [-2.088, 2.088, 0.0], [-4.176, 2.088, 1.579], [-4.176, 6.264, 1.579], [0.0, 2.088, 1.579], [-4.176, 4.176, 3.158], [0.0, 0.0, 3.158], [0.0, 4.176, 3.158], [-6.264, 4.176, 4.531], [2.088, 4.176, 4.531], [-2.088, 4.176, 4.531], [-2.085, 6.261, 5.895], [-6.28, 6.262, 5.884], [-2.078, 2.089, 5.88], [-4.191, 6.252, 7.523], [-4.154, 2.075, 7.536], [-0.008, 2.089, 7.549], [-0.009, -0.0, 9.35], [-4.164, 4.164, 9.366], [-0.002, 4.159, 9.378], [-2.092, 6.251, 9.72], [2.091, 2.067, 9.874], [-2.085, 2.095, 9.908], [-0.065, 0.001, 12.0], [-4.22, 4.223, 12.02], [0.112, 4.063, 12.047], [-2.074, 6.173, 12.582], [-6.15, 6.373, 12.602], [-2.124, 2.058, 12.658], [-3.996, 6.382, 14.791], [-4.388, 2.381, 14.713], [0.731, 1.392, 14.76], [1.972, 4.334, 14.769], [-1.57, 3.73, 14.839], [-5.486, 4.47, 15.863], [-2.738, 7.452, 17.703], [-3.37, 4.103, 17.56], [-1.061, 1.633, 17.429], [-5.978, 6.601, 17.477], [-0.11, 4.841, 17.456], [-4.083, 5.973, 20.068], [-4.856, 2.6, 20.057], [1.812, 4.339, 19.91], [-7.483, 5.235, 20.375], [-1.498, 3.464, 20.163]]}}], "notes_on_the_results": {"notes": ["in cell 1 the two interfaces together are rich in the semiconductor's anions, as the search could choose among a face's endings and add atoms; a real contact with fewer to draw on could have another barrier", "at electron barriers under 0.19 eV the Fermi level is inside r²SCAN's own conduction band, whose electrons may hold the barrier up", "in its cell the two crystals have mixed, so the interface isn't abrupt: the barrier there is that of the mixed layer found, and not of the contact's own crystal and face, and the interface energy includes the heat of that reaction, as far as this thin cell and short search let it go", "the search could add or remove atoms at the chemical potentials given, as if from a reservoir, and the interface energy includes what that gained; had the two crystals been their only source, with pure elements left over or the alloy's proportions shifted, the same cells would give −3.38 J/m², or less if those elements reacted in turn", "along (001) this ordered alloy is a stack of pure planes, and the search tried only three of each face's four endings, so which parent compound's layer meets the contact, and a surplus of up to a plane, may come from that limit or from only a slight preference"]}, "run_times": ["structure search with the learned potential PET-MAD, 5 runs (83 to 181 atoms): 391 to 615 s each on 16 vCPUs (AMD EPYC, Intel Xeon).", "r²SCAN relaxation in our DFT code (83 atoms): 67 s on 16 vCPUs (AMD EPYC).", "r²SCAN single point in our DFT code (83 atoms): 473 s on 16 vCPUs (AMD EPYC)."]}